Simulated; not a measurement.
{"material": "amorphous Hf₇₇Al₁₂Ti₁₁ oxide", "nominal_atomic_percent": {"Al": 4.08, "Hf": 26.19, "O": 65.99, "Ti": 3.74}, "how_its_cells_were_made": "The learned potential PET-MAD-S 1.6 cooled 6 melts of about 100 atoms (starting temperature 4100 to 4500 K) at 91 to 99 K/ps, with its pressure corrected to DFT's, to 45% of their starting temperature, and then to 300 K in a few ps. VASP, in r²SCAN+rVV10 without spin, then relaxed each glass's atoms and volume at 0 K. Springs kept the hot anions from pairing. So fast a quench leaves more disorder than a real glass has, and the composition may really crystallise or unmix.", "cell": "Number 4 of 6. One cell's values scatter about the glass's.", "atoms_in_the_cell": {"Al": 4, "Hf": 26, "O": 66, "Ti": 4}, "structure": {"method": "A learned potential's quench, last relaxed in r²SCAN+rVV10 by our DFT code.", "cubic_cell_side_angstrom": 10.65, "positions_angstrom": {"Al": [[2.18, 10.13, 4.78], [2.86, 6.83, 8.53], [4.53, 7.5, 6.21], [0.35, 0.71, 3.28]], "Hf": [[5.86, 9.79, 0.54], [6.52, 1.87, 9.11], [6.33, 5.37, 5.47], [9.33, 3.73, 2.7], [0.18, 7.04, 0.98], [9.98, 2.22, 5.55], [4.21, 2.22, 5.9], [6.98, 0.34, 5.92], [3.54, 6.66, 0.92], [5.41, 8.83, 3.76], [1.0, 2.4, 8.32], [1.93, 7.1, 4.19], [3.69, 1.98, 0.45], [7.14, 6.37, 1.22], [2.27, 4.6, 6.12], [8.51, 9.02, 2.82], [4.3, 4.26, 2.87], [6.44, 7.69, 8.86], [1.2, 9.64, 9.7], [9.03, 10.48, 8.39], [4.01, 10.11, 7.6], [9.96, 7.31, 8.57], [1.05, 3.89, 0.58], [8.91, 1.06, 0.75], [5.14, 4.76, 8.58], [8.55, 4.44, 9.59]], "O": [[10.19, 7.26, 6.52], [0.82, 5.63, 5.0], [2.4, 0.12, 8.51], [9.01, 7.31, 1.87], [7.69, 1.16, 7.65], [0.09, 2.38, 3.68], [0.02, 9.35, 7.93], [6.82, 5.8, 9.75], [5.31, 9.22, 6.01], [0.35, 0.25, 5.04], [2.0, 0.15, 3.12], [0.38, 3.77, 6.68], [8.23, 1.58, 5.08], [2.11, 2.54, 10.01], [8.1, 6.13, 5.43], [9.64, 8.53, 4.3], [3.35, 8.87, 3.88], [5.64, 1.47, 4.64], [4.28, 6.56, 9.64], [5.31, 9.33, 9.08], [4.38, 8.44, 1.51], [1.48, 8.67, 5.46], [4.76, 3.19, 9.71], [3.0, 5.18, 7.95], [2.61, 2.71, 7.06], [9.21, 4.03, 4.76], [8.15, 4.66, 1.23], [6.95, 3.76, 8.33], [2.8, 3.44, 1.62], [1.82, 5.77, 0.29], [3.11, 6.0, 2.85], [5.69, 6.51, 7.28], [6.84, 8.08, 0.13], [3.25, 0.37, 5.83], [5.21, 5.58, 1.44], [1.31, 7.43, 8.85], [9.16, 5.41, 7.82], [6.74, 7.84, 2.67], [1.25, 8.09, 2.52], [10.41, 0.53, 9.92], [5.44, 7.0, 4.74], [7.92, 2.17, 2.38], [10.29, 2.56, 1.26], [6.04, 4.37, 3.84], [7.67, 0.08, 9.93], [0.06, 5.07, 2.02], [10.23, 8.56, 10.41], [10.56, 3.69, 9.46], [5.08, 4.01, 6.6], [5.1, 2.46, 2.06], [8.07, 2.55, 10.24], [10.26, 1.34, 7.42], [3.3, 3.6, 4.6], [5.25, 0.88, 10.42], [9.64, 6.1, 10.21], [9.88, 10.52, 2.24], [5.07, 10.52, 2.41], [2.65, 0.14, 0.64], [7.4, 10.52, 1.68], [7.09, 9.94, 4.12], [5.25, 1.13, 7.37], [2.21, 8.35, 0.35], [8.63, 9.85, 6.4], [3.21, 6.39, 5.63], [8.2, 8.38, 8.44], [3.51, 8.14, 7.52]], "Ti": [[10.27, 9.05, 5.88], [2.72, 9.44, 1.92], [6.32, 1.31, 2.88], [9.69, 5.48, 6.01]]}}, "density": {"method": "The volume that VASP's r²SCAN+rVV10 gave after the learned potential's quench.", "known_error": "It was 4% from the measured density (root mean square) in 45 oxide glasses and dense films.", "g_per_cm3": 8.24}, "thermal_conductivity": {"method": "Calculated by the harmonic theory of Allen and Feldman, in r²SCAN+rVV10 without spin, by our plane-wave PAW DFT code. That relaxed the cell's atoms again at its volume, to 0.003 eV/Å, and found its force constants by perturbation theory, at 500 eV and Γ. They were interpolated to 4×4×4 wavevectors, with the long-ranged forces of the Born charges. A mode's diffusivity sums its couplings to the others by the heat flux, and we gave that sum's delta function a Gaussian's standard deviation of 1.2 meV, which is four spacings of the lower half of the modes. The modes have Bose–Einstein statistics, and the structure is frozen at every temperature. Anharmonicity, the long free paths of sound waves, any electrons' heat and a film's interfaces are left out.", "known_error": "It usually reads low, and it failed its check on films. For about 55 bulk oxide glasses at room temperature, it gave a median 0.8 of the measured value, and 0.65 to 1.1 for eight in ten. About a quarter of those were measured as diffusivities, which we multiplied by our own heat capacities. For 19 oxide and nitride films the median was 0.8 too, but that range was 0.5 to 1.6, and it predicted the changes between one laboratory's films no better than assuming none. In–Zn and In–Ga–Zn oxides read 0.45 to 0.75, and no oxide of Hf or Zr could be checked. Other temperatures are nearly unchecked, and the cold values can be much lower still, as Si₃N₄'s was at 100 K.", "at_300_k_w_per_m_k": 0.845, "along_x_y_and_z_at_300_k_w_per_m_k": [0.832, 0.831, 0.872], "by_temperature_w_per_m_k": {"100 K": 0.393, "150 K": 0.556, "200 K": 0.683, "250 K": 0.777, "300 K": 0.845, "400 K": 0.932, "500 K": 0.98, "600 K": 1.01}}, "dielectric_response": {"method": "Perturbation theory in r²SCAN+rVV10 by our DFT code, on a shifted 2×2×2 mesh, with the ions' part from the harmonic modes at Γ. One soft mode can dominate that part in a cell.", "known_error": "These weren't themselves checked against measurements. In 356 oxide cells both constants were a median 2% above those of a method in VASP, whose static constant erred by about 25% against measured oxides. That one was 1.6 to 1.8 times too high for five of nine films with much La or Zr, and only 0.4 to 0.6 of the four highest measured constants, those of Nb₂O₅, SrTa₂O₆, LaLuO₃ and a bismuth borate.", "electronic_dielectric_constant": 4.37, "static_dielectric_constant": 19.2, "mean_born_charges_e": {"Al": 2.96, "Hf": 5.05, "O": -2.47, "Ti": 5.0}}, "run_times": ["r²SCAN+rVV10 relaxation, perturbation theory with a field and Allen–Feldman sums in our DFT code (100 atoms): 845 s on 16 vCPUs (AMD EPYC)."]}